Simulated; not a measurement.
{"formula": "C15H12N4O4S", "space_group": "P-1", "property": "relaxed structure and formation energy", "method": {"name": "r²SCAN+rVV10", "program": "dft", "known_error": "On molecular and organic crystals with hydrogen in our tests, none with a Hubbard U, it put 14 formation energies 0.1 eV per atom below their measured enthalpies, and made volumes 5% too small, on average. Its competing phases and elements may have used any of our builds. Put on one zero, their energies agreed within 0.13 meV per atom in nine of ten, but about one magnetic run in fifty ended in another state."}, "notes": ["The hull is built from a list of measured and predicted phases of these elements, in the same method. Most of those were relaxed by a learned potential and then loosely by DFT, which in a few left the potential's cell as it was.", "The formation energy leaves out zero-point energy, which matters with so much hydrogen, and in our tests those of compounds rich in N–H bonds lay 0.06 to 0.19 eV per atom below their measured enthalpies.", "The cohesive energy is relative to free atoms, and not to free molecules.", "An organic compound can lie far above the hull and still keep, since its bonds change only over high barriers.", "The groups are judged by their atoms' distances, and leave out bonds to metals.", "A label such as C1 counts that element's sites, in the structure's order.", "The formation energy is relative to graphite, H₂ molecules, O₂ molecules, N₂ molecules and orthorhombic S₈.", "Our list of phases has no other structure of this formula, so none was compared.", "In a crystal of molecules, the gap in r²SCAN+rVV10 was typically 35 to 45% narrower than by G₀W₀ in our tests."], "values": {"formation_energy_eV_per_atom": -0.129, "energy_above_hull_meV_per_atom": 317, "cohesive_energy_eV_per_atom": 5.05, "band_gap_eV": 2.11, "gap_is_direct": true, "least_direct_gap_eV": 2.11, "density_g_per_cm3": 1.58, "volume_Å3_per_atom": 10.03, "magnetic_order": "none", "covalent_groups_of_non_metals_per_formula_unit": {"C10H7N3O4S": 1, "C5H5N": 1}, "dimensions_of_bonding": 0, "is_polar": false, "nearest_neighbours_Å": {"H–N": 1.03, "C–H": 1.08, "H–O": 1.12, "C–O": 1.23, "O–N": 1.23, "C–N": 1.33, "C–C": 1.37, "C–S": 1.73}, "neighbours": {"C1": "1 C at 1.37 Å, 1 N at 1.40 Å (C–C–N 128°) and 1 S at 1.73 Å", "C2, C7 and C15": "1 H at 1.08 Å, 1 N at 1.34 to 1.35 Å and 1 C at 1.37 to 1.38 Å (N–C–C 115 to 122°)", "C3, C5, C6, C8, C9, C10 and C13": "1 H at 1.08 Å and 2 C at 1.38 to 1.41 Å (C–C–C 119 to 122°)", "C4": "2 N at 1.33 and 1.35 Å (122° apart) and 1 S at 1.74 Å", "C11": "1 O at 1.23 Å, 1 N at 1.39 Å and 1 C at 1.47 Å", "C12": "1 O at 1.33 Å and 2 C at 1.41 and 1.42 Å", "C14": "3 C (1 at 1.40, 1 at 1.42 and 1 at 1.47 Å)", "H1, H2, H3, H4, H5, H6, H7, H9, H10 and H12": "1 C at 1.08 Å", "H8": "1 N at 1.03 Å, facing 1 O at 1.79 Å (N–H···O 135°)", "H11": "1 O at 1.12 Å and 1 N at 1.39 Å", "O1 and O2": "1 N at 1.23 to 1.24 Å", "O3": "1 C at 1.23 Å", "O4": "1 H at 1.12 Å and 1 C at 1.33 Å", "N1": "2 C at 1.33 and 1.35 Å (110° apart)", "N2": "2 O at 1.23 and 1.24 Å (124° apart) and 1 C at 1.40 Å", "N3": "1 H at 1.03 Å and 2 C at 1.35 and 1.39 Å (C–N–C 122°)", "N4": "2 C at 1.34 Å (C–N–C 120°) and 1 H at 1.39 Å", "S": "2 C at 1.73 and 1.74 Å (87° apart)"}, "lowest_mixture_of_other_formulas": [{"formula": "NH4CH2O2N", "space_group": "Ibam", "share_of_atoms": 0.436, "formation_energy_eV_per_atom": -0.731, "structure_is_from": "the Materials Project"}, {"formula": "C", "share_of_atoms": 0.377}, {"formula": "(NH4)2SO4", "space_group": "Pna2_1", "share_of_atoms": 0.119, "formation_energy_eV_per_atom": -0.92, "structure_is_from": "the Materials Project"}, {"formula": "(NH4)2S5", "space_group": "P2_1/c", "share_of_atoms": 0.059, "formation_energy_eV_per_atom": -0.3, "structure_is_from": "the Materials Project"}, {"formula": "N2", "space_group": "P4_2/mnm", "share_of_atoms": 0.008, "formation_energy_eV_per_atom": -0.047, "structure_is_from": "the Materials Project"}], "energy_above_that_mixture_meV_per_atom": 317}, "structure": {"cell": {"a": 6.829, "b": 9.736, "c": 11.735, "alpha": 102.75, "beta": 98.2, "gamma": 104.11}, "sites": [["C", "2i", 0.015, 0.23, 0.2095], ["C", "2i", 0.0237, 0.2735, 0.1063], ["C", "2i", 0.1734, 0.4474, 0.6992], ["C", "2i", 0.1925, 0.9474, 0.9665], ["C", "2i", 0.197, 0.4448, 0.819], ["C", "2i", 0.2195, 0.899, 0.3697], ["C", "2i", 0.2731, 0.8872, 0.4846], ["C", "2i", 0.2843, 0.5659, 0.6662], ["C", "2i", 0.302, 0.8279, 0.2803], ["C", "2i", 0.333, 0.5633, 0.9046], ["C", "2i", 0.4226, 0.1922, 0.0258], ["C", "2i", 0.4218, 0.6883, 0.7525], ["C", "2i", 0.4349, 0.7473, 0.309], ["C", "2i", 0.4461, 0.6864, 0.8743], ["C", "2i", 0.48, 0.7402, 0.426], ["H", "2i", 0.1149, 0.3793, 0.102], ["H", "2i", 0.0686, 0.3554, 0.6301], ["H", "2i", 0.1173, 0.9645, 0.3513], ["H", "2i", 0.112, 0.3506, 0.8441], ["H", "2i", 0.215, 0.9412, 0.558], ["H", "2i", 0.2614, 0.8331, 0.1889], ["H", "2i", 0.2668, 0.5644, 0.5726], ["H", "2i", 0.3409, 0.065, 0.1402], ["H", "2i", 0.3551, 0.5659, 0.9984], ["H", "2i", 0.4178, 0.3212, 0.5463], ["H", "2i", 0.4663, 0.8033, 0.6277], ["H", "2i", 0.5029, 0.6913, 0.2419], ["O", "2i", 0.0862, 0.2508, 0.4074], ["O", "2i", 0.2364, 0.434, 0.3418], ["O", "2i", 0.4015, 0.1968, 0.9209], ["O", "2i", 0.4732, 0.1964, 0.2786], ["N", "2i", 0.0937, 0.8274, 0.9934], ["N", "2i", 0.1194, 0.3102, 0.3258], ["N", "2i", 0.32, 0.0652, 0.0519], ["N", "2i", 0.4006, 0.8092, 0.5116], ["S", "2i", 0.148, 0.9458, 0.8168]], "relaxed_in": "r²SCAN+rVV10", "before_relaxation": {"source": "a measured one from the Crystallography Open Database", "space_group": "P-1", "cell": {"a": 6.983, "b": 10.046, "c": 11.839, "alpha": 103, "beta": 99.04, "gamma": 104.37}, "sites": [["C", "2i", 0.0158, 0.2311, 0.2089], ["C", "2i", 0.0197, 0.2714, 0.1073], ["C", "2i", 0.1848, 0.4558, 0.7014], ["C", "2i", 0.1899, 0.9456, 0.9649], ["C", "2i", 0.2129, 0.455, 0.8203], ["C", "2i", 0.2134, 0.8918, 0.3699], ["C", "2i", 0.2713, 0.8807, 0.4838], ["C", "2i", 0.29, 0.5716, 0.6687], ["C", "2i", 0.2933, 0.8272, 0.2805], ["C", "2i", 0.3459, 0.5724, 0.9054], ["C", "2i", 0.4136, 0.1869, 0.024], ["C", "2i", 0.4251, 0.6919, 0.7548], ["C", "2i", 0.4273, 0.7535, 0.3067], ["C", "2i", 0.4532, 0.6924, 0.8754], ["C", "2i", 0.4773, 0.7462, 0.4216], ["H", "2i", 0.093, 0.362, 0.1026], ["H", "2i", 0.094, 0.378, 0.6409], ["H", "2i", 0.123, 0.942, 0.359], ["H", "2i", 0.143, 0.373, 0.8436], ["H", "2i", 0.221, 0.925, 0.5499], ["H", "2i", 0.261, 0.83, 0.201], ["H", "2i", 0.275, 0.5687, 0.5842], ["H", "2i", 0.332, 0.061, 0.1221], ["H", "2i", 0.369, 0.5765, 0.9866], ["H", "2i", 0.427, 0.305, 0.5559], ["H", "2i", 0.475, 0.802, 0.645], ["H", "2i", 0.486, 0.7, 0.238], ["O", "2i", 0.0937, 0.2577, 0.4078], ["O", "2i", 0.2335, 0.4345, 0.3411], ["O", "2i", 0.3879, 0.1919, 0.9206], ["O", "2i", 0.4719, 0.1948, 0.2765], ["N", "2i", 0.0985, 0.8305, 0.993], ["N", "2i", 0.1217, 0.3137, 0.3263], ["N", "2i", 0.3176, 0.0638, 0.0499], ["N", "2i", 0.4015, 0.8085, 0.5088], ["S", "2i", 0.1396, 0.9405, 0.8154]]}}, "measured": ["Measured at an unlisted temperature: a = 6.983 Å, b = 10.046 Å, c = 11.839 Å, α = 103.00°, β = 99.04° and γ = 104.37° (Zheng et al., Acta Crystallographica E, 2012; COD 2234763). The relaxed volume is 5.5% smaller. In the measured cell, the relaxed fractional coordinates put every atom but H within 0.13 Å of its measured place, and every H within 0.28 Å. A measured place of H is often rough, above all where it was found with X-rays, which hardly see H and put it too near the atom that it is bonded to."], "notes_on_the_results": {"notes": ["DFT reaches this structure both by itself and after a learned potential has taken the relaxation's first steps. No distortion of lower symmetry was looked for, except any that an order of spins or orbitals brings, so the crystal may be unstable against one.", "Its volume ends 5% smaller than in the measured structure from which it began. The calculation leaves out thermal and zero-point expansion.", "The strongest bonds, judged by their lengths, form separate C₁₅H₁₂O₄N₄S groups, and the shortest contact between those is H–N at 2.40 Å. Between atoms other than H it is C–O at 2.91 Å.", "No moments survive from a start with parallel spins.", "The band gap is direct, at a point near k = (0.43, 0.24, −0.32). The valence bands are as high at the zone-boundary point k = (−0.5, 0.5, 0.5), to within 0.01 eV. The conduction bands are as low at a point near k = (0.29, 0.13, −0.23), to within 0.01 eV. Here k is in the reciprocal axes of the conventional cell."]}, "run_times": {"relaxation_and_ground_state": ["The learned potential PET-MAD, first guess at the structure, which DFT may not use (72 atoms): 74 s on 4 vCPUs (AMD EPYC).", "r²SCAN+rVV10 single point, 2 runs (72 atoms, spin-polarised): 16 s (12 k-points) and 35 s (18 k-points) on 16 vCPUs.", "r²SCAN+rVV10 relaxation, 4 runs (72 atoms): from 15 s (18 k-points, 2 steps) to 33 s (12 k-points, 16 steps) on 16 vCPUs (AMD EPYC), summing to 94 s.", "r²SCAN+rVV10 single point with band energies, 2 runs (72 atoms, 18 k-points): 58 s (bands at 87 k-points) and 58 s (bands at 47 k-points) on 16 vCPUs (Intel Xeon).", "Together these used 75 vCPU-minutes."]}}